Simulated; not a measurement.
{"formula": "Cs3HgF6", "space_group": "P2_1/c", "property": "Bader charges", "method": {"name": "r²SCAN, with Bader's analysis of the density", "program": "our DFT code", "known_error": "In our tests on over 100 crystals, our DFT code's and VASP's mean charges of an element differed by 0.01 e in the median, and by about 0.3 e at most, in perchlorates, where our DFT code's match a calculation with all the electrons."}, "notes": ["Sites are numbered by element in the order of the structure's list, and are given only where an element's atoms differ by 0.05 e or more.", "A Bader charge is not an oxidation state: in a salt it's usually smaller, and in an alloy it also counts how the atoms share the space.", "Our own script averages the atoms' charges, and gives any maximum of the density on a bond between two like atoms of a non-metal or metalloid to those atoms.", "The values leave out spin–orbit coupling.", "The remaining notes are on the crystal's structure and ground state.", "r²SCAN can choose the wrong magnetic order, or give one to a crystal that really has none."], "caution": "The crystal's structure or ground state is in some doubt; see the notes after the results.", "structure": {"cell": {"a": 6.963, "b": 7.061, "c": 11.722, "beta": 125.43}, "sites": [["Cs", "2a", 0, 0, 0], ["Cs", "4e", 0.2694, 0.0318, 0.7517], ["Hg", "2d", 0.5, 0, 0.5], ["F", "4e", 0.2027, 0.0469, 0.2959], ["F", "4e", 0.3026, 0.6906, 0.0339], ["F", "4e", 0.3759, 0.2501, 0.0756]], "relaxed_in": "r²SCAN", "starting_structure": "a calculated one from the Alexandria database"}, "values": {"mean_charges_e": {"Cs": 0.92, "Hg": 1.58, "F": -0.73}, "charges_of_unlike_sites_e": {"F1": -0.67, "F2": -0.68, "F3": -0.83}, "mean_basin_volumes_Å3": {"Cs": 37.0, "Hg": 16.0, "F": 17.7}}, "ground_state": {"method": "r²SCAN", "program": "our DFT code", "energy_above_hull_meV_per_atom": 14, "magnetic_order": "antiferromagnetic"}, "notes_on_the_results": {"notes": ["The remaining notes are on the crystal's structure and ground state.", "The ground state's band edges weren't searched for again with spin–orbit coupling, so its gap with that may be too wide.", "In r²SCAN, a gap as narrow as this crystal's is often half the real one, or less."]}, "run_times": {"this_property": ["Our DFT code, r²SCAN single point with Bader charges (40 atoms, 50 k-points, spin-polarised): 1.8 min on 16 vCPUs (Intel Xeon)."]}}